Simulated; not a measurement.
{"formula": "V3Pd", "space_group": "Pm-3n", "property": "surface energy and work function", "of": {"face": "(1 1 0)", "termination": "half a plane of Pd, with V at 0.85 Å beneath it as cut"}, "method": {"name": "r²SCAN on a slab", "program": "dft"}, "notes": ["The cut leaves half of one plane on each side, and a face that ends in a whole plane can have very different values.", "The cut breaks 36.8 V–Pd (2.68 to 2.69 Å) and 30.7 V–V (2.40 to 2.95 Å) bonds per nm², for the two new faces together.", "The slab is bare and stoichiometric. A learned potential (PET-OMat) chose its cut and starting positions, from which r²SCAN relaxed it.", "The remaining notes are on the crystal's structure and ground state.", "r²SCAN can give a metal moments that are too large, or that the real one lacks, and can choose the wrong order."], "caution": "Some of these results are doubtful; see the notes after them.", "structure": {"cell": {"a": 4.799}, "sites": [["V", "6c", 0.25, 0, 0.5], ["Pd", "2a", 0, 0, 0]], "relaxed_in": "r²SCAN", "starting_structure": "a measured one from the Crystallography Open Database", "slab": {"atoms": 32, "thickness_A": 13.6, "surface_cell": {"a": 4.8, "b": 6.79, "gamma": 90.0}}}, "values": {"surface_energy_J_per_m2": null, "work_function_eV": null}, "ground_state": {"method": "r²SCAN", "program": "dft", "energy_above_hull_meV_per_atom": 4, "magnetic_order": "antiferromagnetic"}, "notes_on_the_results": {"notes": ["The slab, or the cell that it's set against, may not have kept the crystal's state of spins and orbitals. So its figures are unreliable, and none is given as a value.", "The remaining notes are on the crystal's structure and ground state.", "Learned potentials relaxed some other structures of this formula and put them higher, and DFT didn't calculate them, so one may still be lower."], "on_the_method": {"known_error": "None applies, since it gives no value."}}, "run_times": {"this_property": ["The learned potential PET-OMat, first guess at the structure, which DFT may not use (8 atoms): 9 s on 4 vCPUs (Intel Xeon).", "The learned potential PET-OMat, screening and relaxations of candidate slabs, 3 runs (at most 96 atoms): from 48 s (1 face) to 82 s (8 faces) on 16 vCPUs, summing to 3.3 min.", "r²SCAN relaxation in a fixed cell, with its SCF unconverged, 7 runs (spin-polarised, cell with vacuum): from 21 min (32 atoms, 36 k-points) to 4.5 h (64 atoms, 24 k-points) on 16 vCPUs, summing to 15 h.", "r²SCAN relaxation in a fixed cell, 3 runs (spin-polarised, cell with vacuum): from 89 min (24 atoms, 64 k-points, 9 steps) to 2.0 h (32 atoms, 48 k-points, 7 steps) on 32 vCPUs (AMD EPYC), summing to 5.4 h.", "r²SCAN relaxation in a fixed cell, 2 runs (spin-polarised, cell with vacuum): 79 min (32 atoms, 48 k-points, 6 steps) and 2.4 h (48 atoms, 36 k-points, 8 steps) on 16 vCPUs.", "r²SCAN single point, 8 runs (spin-polarised): from 1.8 min (8 atoms, 2,016 k-points) to 65 min (48 atoms, 64 k-points, cell with vacuum) on 16 vCPUs, summing to 2.4 h.", "r²SCAN single point (32 atoms, 96 k-points, spin-polarised, cell with vacuum): 50 min on 32 vCPUs (Intel Xeon).", "r²SCAN relaxation in a fixed cell, out of memory, 2 runs (spin-polarised, cell with vacuum): 4 s (64 atoms, 24 k-points) and 6 s (48 atoms, 32 k-points) on 32 vCPUs (AMD EPYC).", "Together these used 532 vCPU-hours.", "These runs were for 7 cuts of its faces together."]}}